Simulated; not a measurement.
{"formula": "NaScSeS", "space_group": "R3m", "property": "refractive index and optical absorption", "method": {"name": "r²SCAN by independent particles, moved to HSE06's gap, without excitons, local fields, phonons or spin–orbit coupling", "program": "dft", "known_error": "In our tests on 54 crystals with direct gaps over 1.2 eV, it missed the refractive index measured below the gap by 3% on average, while Abbe numbers were about a quarter too high, and absorption near the edge was often only half the measured."}, "notes": ["The onsets share the error of HSE06's gap. In our tests on 150 semiconductors to which it gave 1 to 4 eV, HSE06 missed the measured gap by 0.3 eV on average, and was up to about 1 eV too narrow in ionic ones.", "The remaining notes are on the crystal's structure and ground state.", "The gap in r²SCAN is typically 20 to 30% too narrow, by our tests."], "caution": "Some of these results are doubtful; see the notes after them.", "values": {"refractive_index_at_long_wavelengths": 2.4, "electronic_permittivity": 5.74, "refractive_index_at_589_nm": 2.57, "refractive_index_at_589_nm_by_polarisation": {"across c": 2.66, "along c": 2.39}, "birefringence_at_long_wavelengths": 0.184, "birefringence_at_589_nm": 0.265, "abbe_number": null, "onset_of_direct_absorption_at_1_per_μm_eV": 3.22, "onset_above_band_gap_eV": 0.88, "onset_of_direct_absorption_at_10_per_μm_eV": 3.31, "direct_absorption_at_589_nm_per_μm": 0, "efficiency_of_an_ideal_solar_cell_0.5_μm_thick_by_direct_absorption_percent": 1.8}, "structure": {"cell": {"a": 3.842, "c": 20.189}, "sites": [["Na", "3a", 0, 0, 0], ["Sc", "3a", 0, 0, 0.493], ["Se", "3a", 0, 0, 0.2365], ["S", "3a", 0, 0, 0.7576]], "relaxed_in": "r²SCAN", "starting_structure": "a calculated one from the Open Quantum Materials Database"}, "ground_state": {"method": "r²SCAN", "program": "dft", "energy_above_hull_meV_per_atom": 7, "magnetic_order": "none"}, "notes_on_the_results": {"notes": ["Every transition is moved up by 0.78 eV, which makes the least direct gap 3.22 eV, as in HSE06. The band gap in HSE06 is 2.34 eV, and without phonons nothing is absorbed between the two.", "The transition across r²SCAN's least direct gap, at Γ, is allowed: its Kane energy 2|p|²/m is 1.93 eV, as a mean over polarisations (2.9 across c and 0.06 along c). Several states lie at each end, and the Kane energy is summed over those at one end.", "Some polarisation reaches 1 per μm at 3.22 eV, and at 3.62 eV all of them do, a spread of 0.39 eV. By axis, it is first reached at 3.22 eV across c and 3.62 eV along c.", "Up to 10 eV, the mean ε₂, smoothed by 0.1 eV, has peaks of 9.0 at 3.9 eV, 9.3 at 5.6 eV and 5.3 at 9.1 eV.", "The mean index rises by 0.1634 from 656 to 486 nm, for an Abbe number of 9.6, which doesn't count, since with phonons the crystal would absorb some of that light across its indirect gap.", "Sunlight (AM1.5G) offers 8.4 mA/cm² above the band gap of 2.34 eV, of which a film 500 nm thick on a mirror, with no reflection at its front, absorbs 1.0 by direct transitions. With only the radiative loss of a perfect absorber with that gap, a film's efficiency would be 1.8%. With so indirect a gap a real film also absorbs with a phonon's help, as silicon does, and could be far more efficient.", "Spin–orbit coupling, which is left out, narrows the least direct gap by 0.12 eV, and may move the onsets by as much."]}, "run_times": {"this_property": ["HSE06 single point with band energies (4 atoms, 108 k-points, bands at 3 k-points): 10 s on 16 vCPUs (Intel Xeon).", "r²SCAN single point with independent-particle optics (4 atoms, 242 k-points, 121-point k-mesh for the optics, 44 bands, k·p interpolation between the k-points): 22 s on 4 vCPUs (Intel Xeon).", "r²SCAN single point with independent-particle optics (4 atoms, 242 k-points, 1 k-point for the optics, 13 empty bands): 12 s on 4 vCPUs (Intel Xeon).", "Together these used 4.9 vCPU-minutes."]}}